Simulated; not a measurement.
{"formula": "MoRuZn", "space_group": "I4mm", "property": "orbital make-up of the electronic states", "method": {"name": "r²SCAN, with Löwdin's projections of the states", "program": "our DFT code", "known_error": "In our tests on 61 crystals, our DFT code and VASP agreed within 0.05 eV on a centre and 1 point on a share nine times in ten, but another choice of orbitals often changes a share by 10 to 60% of itself, and typically moves a centre by 0.1 eV, or by 0.3 for an early metal's d and 0.7 for a metal's p."}, "notes": ["Our DFT code projects the states on free atoms' orbitals, made orthogonal by Löwdin's method, and our own script averages over energy, so counts and shares are approximate.", "A shell's centre is the mean energy of the middle 80% of its filled states, over all its element's atoms, and its marks are the means around their 10% and 90% points. Its count includes its share of the bonds, so a formally empty shell has one too.", "In our tests against measurement (in arXiv:1505.05245 and arXiv:2007.11150), r²SCAN put the d states of Zn and Cd 1.6 to 3.2 eV too high.", "Energies are from the Fermi level, and states are counted down to −12 eV, or −17 for Mo 4d and Zn 3d. A shell may have gaps between its marks, so its centre is a mean and needn't be a level. Weight in a distant band can pull a mark far out, and the centre too.", "Densities of states are of both spins, and are converged to about 5%, except beside narrow peaks and in dips. Those at the Fermi level are averaged over about 0.1 eV, so beside a steep edge they take in its tail.", "The rest of the states lies in shells that aren't named, such as most elements' outer s, or in no orbital, as between the atoms. Most metals' empty p shells aren't projected on, so their neighbours' counts and shares take in part of that weight."], "structure": {"cell": {"a": 3.049, "c": 9.197}, "sites": [["Mo", "2a", 0, 0, 0], ["Ru", "2a", 0, 0, 0.3467], ["Zn", "2a", 0, 0, 0.6795]], "relaxed_in": "r²SCAN", "starting_structure": "a calculated one from the Alexandria database"}, "values": {"filled_shells": {"Mo 4d": {"electrons_per_atom": 5.4, "centre_eV": -2.64, "lower_mark_eV": -5.4, "upper_mark_eV": -0.6}, "Ru 4d": {"electrons_per_atom": 7.4, "centre_eV": -2.99, "lower_mark_eV": -5.2, "upper_mark_eV": -1.1}, "Zn 3d": {"electrons_per_atom": 9.9, "centre_eV": -7.28, "lower_mark_eV": -7.5, "upper_mark_eV": -6.6}}, "states_at_the_fermi_level_per_eV_per_atom": 0.47, "mean_states_per_eV_per_atom_in_ranges_from_the_fermi_level": {"−1.5 to 0 eV": 0.76, "−0.3 to 0 eV": 0.47, "0 to 0.3 eV": 0.47, "0 to 1.5 eV": 0.68}, "shares_at_the_fermi_level_percent": {"Mo 4d": 52, "Ru 4d": 37, "Zn 3d": 2, "the rest": 9}, "states_at_the_fermi_level_per_eV_per_atom_of_its_element": {"Mo 4d": 0.73, "Ru 4d": 0.52, "Zn 3d": 0.023}}, "ground_state": {"method": "r²SCAN", "program": "our DFT code", "energy_above_hull_meV_per_atom": 81, "magnetic_order": "none"}, "notes_on_the_results": {"notes": ["Within 1.5 eV of the Fermi level the density of states, per eV and atom and averaged over about 0.1 eV, is highest (1.28) at −0.85 eV. It stays above half of that from −1.08 to −0.43 eV. Within 1.5 eV of the Fermi level it is lowest (0.46) at −0.15 eV."]}, "run_times": {"this_property": ["Our DFT code, r²SCAN single point with density of states (3 atoms, 12×12×12 k-mesh, 23×23×23 k-mesh for the density of states): 55 s on 4 vCPUs (Intel Xeon)."]}}